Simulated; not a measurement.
{"formula": "Be(H2PO2)2", "space_group": "P4_12_12", "property": "large polarons", "method": {"name": "r²SCAN+rVV10, by Fröhlich's model and Feynman's solution of it, from the band masses, the Born charges and the vibrations at Γ, with the response to a field in r²SCAN", "program": "dft", "known_error": "In our tests on six simple semiconductors and halides, the electrons' coupling lay within 20% of the value that follows from measurements in five (listed by Devreese, arXiv:cond-mat/0004497) and was half of it in CuCl (whose measured phonon we took from memory), and holes, edges of d or f bands and compounds of Pb, Bi or Po weren't tested."}, "notes": ["Masses are in electron masses, at the polar phonons' energy from each band edge, and α is the Fröhlich coupling. The model leaves out short-range forces, which can trap a carrier whatever its α.", "Here k is in the reciprocal vectors of the cell that is given.", "The remaining notes are on the crystal's structure and ground state.", "The gap in r²SCAN+rVV10 is typically 20 to 30% too narrow, by our tests."], "caution": "Some of these results are doubtful; see the notes after them.", "values": {"electron_frohlich_coupling": 4.44, "electron_polaron_binding_meV": 295, "electron_polaron_mass_m_e": null, "hole_frohlich_coupling": 5.56, "hole_polaron_binding_meV": null, "hole_polaron_mass_m_e": null, "mean_longitudinal_polar_phonon_meV": 63}, "structure": {"cell": {"a": 4.998, "c": 19.024}, "sites": [["Be", "4a", 0.01, 0.01, 0], ["H", "8b", 0.0075, 0.1623, 0.1851], ["H", "8b", 0.018, 0.4378, 0.3543], ["P", "8b", 0.0036, 0.4411, 0.1752], ["O", "8b", 0.0565, 0.2197, 0.9362], ["O", "8b", 0.0617, 0.7113, 0.9715]], "relaxed_in": "r²SCAN+rVV10", "starting_structure": "a measured one from the Crystallography Open Database"}, "ground_state": {"method": "r²SCAN+rVV10", "program": "dft", "energy_above_hull_meV_per_atom": 32, "magnetic_order": "none"}, "notes_on_the_results": {"notes": ["ε∞ is 2.46 and ε₀ is 4.06, and 1/ε∞ − 1/ε₀, as a mean over directions, is 0.160. The longitudinal polar modes that screen most lie between 10 and 152 meV. One mean stands for them only roughly.", "Electrons, at Γ: the conductivity mass is 3.6, and α uses ⟨√m⟩² = 2.7. Summed over the polar modes, α is 4.44, and with a mean phonon of 62 meV the length √(ħ/2mω) is 4.8 Å. The polaron is bound by 295 meV, and its mass is 11. So heavy a carrier, with so short a length, may really be a small polaron, which this model doesn't describe. The band is no ellipsoid, and by a rough estimate its warping could change the polaron's mass by over a fifth. So the polaron's mass counts as no value. Another valley at a point near k = (0.44, 0, 0), 0.06 eV further from the gap, is left out.", "Holes, at Γ: the conductivity mass is 3.8, and α uses ⟨√m⟩² = 4.8. Summed over the polar modes, α is 5.56, and with a mean phonon of 66 meV the length √(ħ/2mω) is 3.4 Å. The polaron is bound by 408 meV, and its mass is 31. With the band's anisotropy, the coupling adds to the polaron's mass, to first order, as α = 7.52 would in a round band. By direction and band, the masses run from about 2.0 to 11 or more, so one mass stands for them only roughly. The polaron's binding and mass count as no value, since so strongly coupled a carrier may well trap itself and hop, which a large polaron's model doesn't describe. The conductivity mass and the polaron's mass are unsure, since they depend on how the band is interpolated and averaged between the calculated directions.", "Each band within 0.12 eV of an edge is calculated out to 0.4 Å⁻¹ from it, and interpolated smoothly between the calculated directions. The conductivity mass is from the carriers' mean squared speed in those bands, by Boltzmann's weights. Their kT is set to two fifths of the phonons' energy, so that a parabolic band's current would be carried at that energy.", "For the coupling and the range of masses, a band is taken as a parabola in each direction, which understates α and the polaron's mass where it flattens further out. Where it doesn't reach the phonons' energy, the parabola is fitted where it comes nearest to that, and is rough. In the coupling, a split-off band counts by its Boltzmann factor at 300 K, or is left out if it's over 0.04 eV away and flat in some direction. A polaron's mass is the conductivity mass times the factor that Feynman's whole solution gives for the ellipsoid that best fits its band.", "The lowest vibration at Γ, at 34 cm⁻¹, is too near zero to tell whether the crystal would distort.", "The remaining notes are on the crystal's structure and ground state.", "Its volume ends 6% smaller than in the measured structure from which it began. The calculation leaves out thermal and zero-point expansion."]}, "run_times": {"this_property": ["r²SCAN+rVV10 finite-difference Γ-point phonons with their ground state (44 atoms, 32 k-points): 3.8 min on 16 vCPUs (AMD EPYC).", "r²SCAN DFPT permittivity and Born charges with their ground state (44 atoms, 32 k-points, further k-points of its own for the field's response): 13 s on 16 vCPUs (AMD EPYC).", "r²SCAN+rVV10 single point with band energies, 4 runs (44 atoms, 32 k-points): from 9 s (bands at 5 k-points) to 26 s (bands at 49 k-points) on 16 vCPUs (AMD EPYC), summing to 56 s.", "Together these used 79 vCPU-minutes."]}}